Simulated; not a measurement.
{"molecule": "GaMe(OSiH3)", "what": "The cross section and rate for the ionisation of methyl(siloxo)gallium by electrons, with its polarisability, in the gas", "formula": "CH6GaOSi", "ligands": {"Me": "methyl", "OSiH3": "siloxo"}, "about": "Each species is calculated as one molecule in vacuum, in its lowest form found. Molecules are chosen to fill series, and some have never been made.", "series": ["The ions of MMe(OSiH3), in the gas", "The ions of GaMeX, in the gas", "The ions of GaMeₙ(OSiH3), in the gas"], "method": {"structure": "The lowest form found of the neutral, a doublet, from starts that the learned potential OrbMol-v2 proposed. It was relaxed in ωB97X-D3(BJ), in PySCF.", "cross_section": "The binary-encounter-Bethe (BEB) model of Kim and Rudd (Phys. Rev. A 50, 3954), a formula with no fitted constant, on the binding and kinetic energies of Hartree–Fock orbitals from PySCF 2.15.1. Those are in def2-TZVP. The level with the largest share (99%) of the orbital that ωB97X-D3(BJ)'s ion lacks is moved to ωB97M-V's vertical ionisation energy, as is any that lies above that, and the others keep Hartree–Fock's energies, which are often too deep. The rates depend strongly on those levels, so they're rougher than the peak. It's the total over all the ions that a collision gives, but leaves out excitation followed by autoionisation. Orbitals of like energies are listed together. Atoms beyond Ne have that basis uncontracted, and SBKJC core potentials, after Huo and Kim (Chem. Phys. Lett. 319, 576). Ionisation from those cores is left out.", "on_G₀W₀'s_levels": "The same sum, on ωB97X-D3(BJ)'s orbitals in that basis, with their binding energies from PySCF's G₀W₀ (density-fitted, by analytic continuation), and with no level moved. Each estimates a band of the photoelectron spectrum, without spin–orbit coupling, though beyond about 20 eV a real band often breaks up into satellites. Levels that DFT puts deeper than 40 eV only keep DFT's energies, and are marked so. A level's make-up is Löwdin's, in the free atoms' orbitals. Each spin has levels of its own, which only roughly stand for the ion's multiplets.", "dipole_and_polarisability": "ωB97M-V without its VV10 term, in PySCF, with all electrons in x2c-TZVPPall and diffuse functions. The polarisability is the electronic part alone, from the dipole in small static fields."}, "checks_against_measurements": ["On 13 measured peak cross sections of main-group molecules (etchants, CO2 and halides of Si, Ga, Ge and Sn), BEB on Hartree–Fock's levels is off by a mean of 1.54 Å² (20.6%), and it misses the limits that were set beforehand (20% in values, 50% in their differences, and 85% of those with the right sign). Its mean signed error is -9.8%, and its largest is 3.71 Å². Its differences between related molecules are 38% off, and 10 of the 11 that are clearly not zero have the right sign. On those 13, BEB on G₀W₀'s levels is off by 22.7%, and misses the limits too. On 7 more (alcohols, oxides of nitrogen and C2H2), which are too few to judge, the two are off by 12.5% and 20.6%, or 16.1% and 19.5% with a rough value for SiMe4.", "The rates, and the cross sections away from the peak, aren't checked.", "On 240 measured photoelectron bands up to 20 eV, of 50 small closed-shell molecules with no metal (matched in order), G₀W₀ is off by a mean of 0.24 eV (1.6%) and at most 1.0 eV, which passes the limit of 3% that was set beforehand. On 58 measured first bands of closed shells, many with heavy atoms, G₀W₀ is off by a mean of 0.15 eV (1.3%) and at most 0.5 eV, which passes the limit of 3% that was set beforehand. Radicals' aren't checked.", "On 16 measured polarisabilities (of hydrides, halides, three metallocenes and OsO4), ωB97M-V is off by a mean of 0.31 Å³ (3.6%), which passes the limit of 6% that was set beforehand, as do its trends. It had no case like this one, so this counts as unchecked."], "vertical_ionisation_energy_eV": {"ωB97M-V": 7.87, "PBE0-D3(BJ)": 7.86, "r²SCAN-D4": 7.91, "B2GP-PLYP-D3(BJ)": 7.8, "CCSD(T)": 7.84}, "Hartree–Fock_orbitals_[binding_eV,kinetic_eV,electrons]": [[8.5, 28.4, 1, "moved to the ionisation energy"], [11.5, 33.5, 1], [11.9, 30.6, 3], [12.1, 26.7, 1], [13.1, 35.6, 1], [14.4, 39.8, 3], [14.7, 42.8, 1], [15.3, 27.1, 4], [16.0, 35.4, 1], [16.4, 33.5, 1], [19.4, 28.4, 2], [25.1, 35.9, 1], [25.6, 38.5, 1], [31.9, 345.2, 10], [35.2, 97.8, 2], [123.2, 166.7, 6], [179.2, 88.6, 2], [305.3, 435.9, 2], [558.6, 794.4, 2]], "BEB_cross_section_Å²": {"8 eV": 0.0155, "10 eV": 0.274, "12 eV": 0.544, "15 eV": 1.61, "20 eV": 4.15, "30 eV": 7.72, "50 eV": 10.6, "70 eV": 11.2, "100 eV": 10.9, "200 eV": 8.8, "500 eV": 5.34, "1000 eV": 3.32}, "its_peak": {"eV": 74, "Å²": 11.2}, "BEB_rate_coefficient_for_Maxwellian_electrons_m³_per_s": {"kT = 2 eV": {"value": 3.8e-16, "with_the_methods'_highest_and_lowest_ionisation_energies": [3.7e-16, 3.9e-16]}, "kT = 3 eV": {"value": 2.6e-15, "with_the_methods'_highest_and_lowest_ionisation_energies": [2.5e-15, 2.6e-15]}, "kT = 5 eV": {"value": 1.5e-14, "with_the_methods'_highest_and_lowest_ionisation_energies": [1.5e-14, 1.6e-14]}, "kT = 10 eV": {"value": 7.8e-14, "with_the_methods'_highest_and_lowest_ionisation_energies": [7.8e-14, 7.9e-14]}}, "on_G₀W₀'s_levels": {"G₀W₀_levels_[binding_eV,kinetic_eV,electrons,make-up]": [[8.0, 33.0, 1, "33% Ga 4p, 30% Ga 4s"], [11.1, 37.5, 3, "41% O 2p, 39% H 1s"], [11.4, 32.2, 1, "46% H 1s, 30% O 2p"], [11.5, 38.3, 1, "38% C 2p"], [12.2, 43.0, 1, "40% C 2p, 22% O 2p"], [13.2, 35.9, 4, "47% O 2p, 25% Si 3p"], [14.5, 27.8, 4, "56% C 2p, 36% H 1s"], [15.0, 34.5, 2, "34% O 2p, 20% H 1s"], [17.8, 28.7, 2, "34% Si 3s, 28% H 1s"], [22.5, 48.4, 2, "48% C 2s, 36% H 1s"], [26.3, 346.9, 10, "98% Ga 3d"], [29.6, 82.9, 2, "73% O 2s"], [105.3, 165.6, 6, "100% Ga 3p", "DFT's"], [156.1, 87.9, 2, "99% Ga 3s", "DFT's"], [279.5, 435.5, 2, "99% C 1s", "DFT's"], [522.3, 793.8, 2, "100% O 1s", "DFT's"]], "BEB_cross_section_Å²": {"8 eV": 0.00199, "10 eV": 0.228, "12 eV": 0.625, "15 eV": 1.97, "20 eV": 4.84, "30 eV": 8.68, "50 eV": 11.8, "70 eV": 12.4, "100 eV": 12.1, "200 eV": 9.71, "500 eV": 5.9, "1000 eV": 3.67}, "its_peak": {"eV": 74, "Å²": 12.4}, "BEB_rate_coefficient_for_Maxwellian_electrons_m³_per_s": {"kT = 2 eV": 4e-16, "kT = 3 eV": 2.9e-15, "kT = 5 eV": 1.8e-14, "kT = 10 eV": 8.9e-14}, "agreement": "Its first level, at 7.98 eV, is 1% above ωB97M-V's vertical ionisation energy. Its peak is 10% above that on Hartree–Fock's levels, and its rate at kT = 3 eV is 12% above theirs."}, "in_ωB97M-V": {"dipole_moment_D": 2.1, "mean_polarisability_Å³": 11.8}, "atoms_in_ωB97X-D3(BJ)_Å": "Ga 0.000 0.000 0.000; C 0.297 1.722 -0.967; H -0.316 1.800 -1.863; H 1.357 1.776 -1.231; H 0.060 2.536 -0.277; Si 1.288 -1.224 2.682; O 1.026 -0.161 1.473; H 2.709 -1.657 2.686; H 0.433 -2.435 2.537; H 0.983 -0.596 3.993", "run_times": ["ωB97X-D3(BJ) relaxations of a neutral species, with its vibrations, and its single points in four functionals and with spin–orbit coupling, and its ions at that structure, its Hartree–Fock orbitals and its dipole in small fields, in PySCF (10 atoms): 1,141 s on 4 vCPUs (AMD EPYC).", "ωB97X-D3(BJ) single points of a neutral and its cation, with the neutral's Hartree–Fock orbitals and G0W0 levels, in PySCF (10 atoms): 131 s on 4 vCPUs (AMD EPYC)."]}